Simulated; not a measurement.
{"formula": "TiCuAuGa", "space_group": "F-43m", "property": "orbital make-up of the electronic states", "method": {"name": "r²SCAN, with Löwdin's projections of the states", "program": "our DFT code", "known_error": "In our tests on 61 crystals, our DFT code and VASP agreed within 0.05 eV on a centre and 1 point on a share nine times in ten, but another choice of orbitals often changes a share by 10 to 60% of itself, and typically moves a centre by 0.1 eV, or by 0.3 for an early metal's d and 0.7 for a metal's p."}, "notes": ["Our DFT code projects the states on free atoms' orbitals, made orthogonal by Löwdin's method, and our own script averages over energy, so counts and shares are approximate.", "A shell's centre is the mean energy of the middle 80% of its filled states, over all its element's atoms, and its marks are the means around their 10% and 90% points. Its count includes its share of the bonds, so a formally empty shell has one too.", "Energies are from the Fermi level, and states are counted down to −12 eV, or −17 for Ti 3d, Ga 4s and Ga 4p. A shell may have gaps between its marks, so its centre is a mean and needn't be a level. Weight in a distant band can pull a mark far out, and the centre too.", "Densities of states are of both spins, and are converged to about 5%, except beside narrow peaks and in dips. Those at the Fermi level are averaged over about 0.1 eV, so beside a steep edge they take in its tail.", "The rest of the states lies in shells that aren't named, such as most elements' outer s, or in no orbital, as between the atoms. Most metals' empty p shells aren't projected on, so their neighbours' counts and shares take in part of that weight.", "These states are calculated without spin–orbit coupling, which would split Au 5d."], "values": {"filled_shells": {"Ti 3d": {"electrons_per_atom": 3.0, "centre_eV": -2.26, "lower_mark_eV": -6.2, "upper_mark_eV": -0.4}, "Cu 3d": {"electrons_per_atom": 9.7, "centre_eV": -3.23, "lower_mark_eV": -4.7, "upper_mark_eV": -2.4}, "Au 5d": {"electrons_per_atom": 9.5, "centre_eV": -5.75, "lower_mark_eV": -6.6, "upper_mark_eV": -3.5}, "Ga 4s": {"electrons_per_atom": 1.4, "centre_eV": -7.04, "lower_mark_eV": -9.4, "upper_mark_eV": -2.3}, "Ga 4p": {"electrons_per_atom": 2.7, "centre_eV": -3.7, "lower_mark_eV": -7.1, "upper_mark_eV": -0.9}}, "states_at_the_fermi_level_per_eV_per_atom": 0.46, "mean_states_per_eV_per_atom_in_ranges_from_the_fermi_level": {"−1.5 to 0 eV": 0.45, "−0.3 to 0 eV": 0.34, "0 to 0.3 eV": 0.46, "0 to 1.5 eV": 0.85}, "shares_at_the_fermi_level_percent": {"Ti 3d": 60, "Ga 4p": 19, "Au 5d": 8, "Cu 3d": 5, "Ga 4s": 2, "the rest": 8}, "states_at_the_fermi_level_per_eV_per_atom_of_its_element": {"Ti 3d": 1.09, "Cu 3d": 0.089, "Au 5d": 0.14, "Ga 4s": 0.03, "Ga 4p": 0.34}}, "structure": {"cell": {"a": 6.218}, "sites": [["Ti", "4a", 0, 0, 0], ["Cu", "4b", 0.5, 0.5, 0.5], ["Au", "4c", 0.25, 0.25, 0.25], ["Ga", "4d", 0.75, 0.75, 0.75]], "relaxed_in": "r²SCAN", "starting_structure": "a calculated one from the Open Quantum Materials Database"}, "ground_state": {"method": "r²SCAN", "program": "our DFT code", "energy_above_hull_meV_per_atom": 107, "magnetic_order": "none"}, "notes_on_the_results": {"notes": ["Within 1.5 eV of the Fermi level the density of states, per eV and atom and averaged over about 0.1 eV, is highest (1.85) at +0.70 eV. It stays above half of that from +0.43 to +0.97 eV. Within 1.5 eV of the Fermi level it is lowest (0.22) at −0.40 eV."]}, "run_times": {"this_property": ["Our DFT code, r²SCAN single point with density of states (4 atoms, 10×10×10 k-mesh, 18×18×18 k-mesh for the density of states): 17 s on 4 vCPUs (Intel Xeon)."]}}